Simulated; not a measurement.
{"title": "As in place of Ge, by its depth in H-covered Ge(110)", "sort": "surface segregation", "process": "epitaxy on Ge from the vapour, or its doping, pretreatment or contamination", "equation": "As (deep) + Ge (shallow) → As (shallow) + Ge (deep)", "surface": "H-covered Ge(110): unreconstructed. Each dangling bond bears H.", "series": [{"series": "surface segregation, as the crystal changes (dopant: As; face: (110); cover: H)", "what_changes": "the crystal", "here": "Ge"}, {"series": "surface segregation, as the dopant changes (crystal: Ge; face: (110); cover: H)", "what_changes": "the dopant", "here": "As"}, {"series": "surface segregation, as the face changes (dopant: As; crystal: Ge; cover: H)", "what_changes": "the face", "here": "(110)"}, {"series": "surface segregation, as the cover changes (dopant: As; crystal: Ge; face: (110))", "what_changes": "the cover", "here": "H"}], "method": {"slab": "The slab has 9 atomic layers, and was built at the bulk's r²SCAN+rVV10 lattice constants. Its lowest layer is held, as is the underside's ending of H. The top's reconstruction and cover were chosen, and weren't tested against others. The dopant was relaxed from the lattice's sites. No other form, such as an interstitial, was searched for. For this record DFT relaxed all but the 24 held atoms of the slab's 132 (Ge₁₀₇AsH₂₄), in a periodic cell of 12.00 by 11.31 Å at 90° (1.36 nm²) that is 32.5 Å high.", "dft": "Plane-wave PAW DFT in our DFT code, with a cutoff of 510 eV (around which the plane waves fade out), a 2×2 mesh of k-points shifted from Γ by 0.5 and 0.5 of a step, Gaussian smearing of 0.02 eV and a dipole correction. Each gas is one molecule in a box, at the same cutoff. Structures were converged on r²SCAN+rVV10's own forces, to 0.03 eV/Å unless a doubt says otherwise, by our optimiser, in which a learned potential only chooses the next point. Each energy is then a single point with a search for lower electronic states, magnetic ones included. The values in HSE06-D3(BJ), rev-vdW-DF2, RPBE and ωB97M-V are such single points on r²SCAN+rVV10's structures, and not those methods' own minima or saddles. RPBE has no dispersion term, so can put a state that dispersion binds, as it does a large adsorbed molecule, far too high.", "search": "Each slab was relaxed by DFT from the built lattice, with no search for rebuilt forms, so a lower form may exist."}, "known_errors": ["This sort of step missed our check against measurements. Against 6 measured segregation enthalpies on Si(001) and Ge(001), r²SCAN+rVV10 was off by 0.29 eV on average (53% of their mean size), and too low in 4. On the same structures the error was 0.30 eV (53%) in HSE06-D3(BJ), 0.26 eV (47%) in rev-vdW-DF2, 0.28 eV (51%) in RPBE. Of 9 differences over 0.3 eV between those cases, r²SCAN+rVV10 had the right sign in 8, and was off by 0.39 eV (72%) on average. The references are all one laboratory's, from growth that may not have reached equilibrium, and no compound was checked.", "On our structures, mostly of non-metals, VASP's single points repeated 133 of r²SCAN+rVV10's barriers to 0.008 eV on average (1% of their mean size), and 159 reaction energies to 0.012 eV (1%). A finer k-mesh moved such values by under 0.01 eV on average (under 1%), and by 0.17 eV at most.", "Segregation energies can depend more on the k-mesh than that average, where the dopant gives a carrier. A dopant can also give its carrier to the surface's own states, and its energy then needn't have levelled off by the deep reference's layer.", "Energies are electronic ones, extrapolated to no smearing, with no zero-point, thermal or entropy terms and no spin–orbit coupling. They hold for this slab and coverage, and the slab's size wasn't varied for this case."], "values": [{"quantity": "segregation energy to the top atomic layer", "definition": "The neutral slab's energy with the As atom there, less that with it in the sixth atomic layer, so it's negative where the shallower site is favoured. There is one As atom to 136 Å² of the face, so neither state is the dilute bulk's. In a covered site the As atom starts bonded to that site's H.", "eV": {"r²SCAN+rVV10": 0.23, "HSE06-D3(BJ)": 0.21, "rev-vdW-DF2": 0.3, "RPBE": 0.34}, "agreement": "The slab's 3 methods with dispersion agree on the sign, and span 0.09 eV, or 39% of r²SCAN+rVV10's value. RPBE, without dispersion, has the same sign as r²SCAN+rVV10."}, {"quantity": "segregation energy to the second atomic layer", "definition": "As for the value before, at this site.", "eV": {"r²SCAN+rVV10": 0.09, "HSE06-D3(BJ)": 0.08, "rev-vdW-DF2": 0.09, "RPBE": 0.1}, "agreement": "The slab's 3 methods with dispersion agree on the sign, and span 0.01 eV. RPBE, without dispersion, has the same sign as r²SCAN+rVV10."}, {"quantity": "segregation energy to the third atomic layer", "definition": "As for the value before, at this site.", "eV": {"r²SCAN+rVV10": 0.03, "HSE06-D3(BJ)": 0.03, "rev-vdW-DF2": 0.03, "RPBE": 0.03}, "agreement": "The slab's 3 methods with dispersion agree on the sign, and span 0.00 eV."}, {"quantity": "segregation energy to the fourth atomic layer", "definition": "As for the value before, at this site.", "eV": {"r²SCAN+rVV10": 0.0, "HSE06-D3(BJ)": 0.0, "rev-vdW-DF2": 0.0, "RPBE": -0.01}, "agreement": "The slab's 3 methods with dispersion span 0.00 eV."}, {"quantity": "segregation energy to the top atomic layer, with that site's H gone to the gas as ½ H₂", "definition": "The energy of the slab with a bare As atom in its top layer and of half a H₂ molecule, less that of the wholly covered slab with the As atom in the sixth atomic layer.", "eV": {"r²SCAN+rVV10": -1.24, "HSE06-D3(BJ)": -1.28, "rev-vdW-DF2": -1.1, "RPBE": -1.21}, "agreement": "The slab's 3 methods with dispersion agree on the sign, and span 0.18 eV, or 15% of r²SCAN+rVV10's value. RPBE, without dispersion, has the same sign as r²SCAN+rVV10."}], "states": {"about": "All of these are r²SCAN+rVV10's, unless a key names another method. An atom's number is its place in the cell, and a bonded neighbour is any atom within about 1.3 times the sum of the covalent radii, which at a saddle can be a mere contact. Bader's charges are left out where their basins were doubtful, and on a slab with covalent bonds between like atoms, where their signs can mislead. Löwdin's are on another scale, and are too positive by the electrons that their orbitals miss, as their mean shows. Atoms' moments are Hirshfeld's. A slab's gap and edges are those of the whole thin slab at its k-points, surface states and underside included, so they aren't the material's own. Those points omit Γ, so they can overstate even the slab's gap, and serve only to compare states. Where a molecule has no bound empty level, its LUMO is a state of its box. The dipole is the whole cell's, and is positive where its positive end is on top.", "each": [{"state": "As in the top atomic layer", "formula": "Ge₁₀₇AsH₂₄", "forms_relaxed_by_dft": 1, "bonded_neighbours_Å": {"As8": "H131 1.52, Ge4 2.49, Ge5 2.49, Ge20 2.59"}, "loewdin_charges_e": {"As8": 0.1, "mean of all atoms": 0.03}, "moments_muB": {"cell": 1.0, "Ge20": 0.16}, "gap_eV": {"r²SCAN+rVV10": 0.23, "HSE06-D3(BJ)": 0.39}, "band_edges_from_the_vacuum_eV": {"r²SCAN+rVV10": {"highest_filled": -3.34, "lowest_empty": -3.1}, "HSE06-D3(BJ)": {"highest_filled": -3.3, "lowest_empty": -2.91}}, "dipole_e_Å": 0.15, "positions_Å": "Ge4 1.88 4.09 23.25; Ge5 6.12 4.09 23.25; As8 4.00 5.38 23.08; Ge20 4.00 7.14 21.19; H131 4.00 6.22 24.34"}, {"state": "As in the second atomic layer", "formula": "Ge₁₀₇AsH₂₄", "forms_relaxed_by_dft": 1, "bonded_neighbours_Å": {"As20": "Ge8 2.47, Ge23 2.52, Ge22 2.52, Ge32 2.53"}, "loewdin_charges_e": {"As20": 0.04, "mean of all atoms": 0.03}, "moments_muB": {"cell": 1.0}, "gap_eV": {"r²SCAN+rVV10": 0.12, "HSE06-D3(BJ)": 0.25}, "band_edges_from_the_vacuum_eV": {"r²SCAN+rVV10": {"highest_filled": -3.27, "lowest_empty": -3.15}, "HSE06-D3(BJ)": {"highest_filled": -3.2, "lowest_empty": -2.95}}, "dipole_e_Å": 0.15, "positions_Å": "Ge8 4.00 5.64 23.21; As20 4.00 7.10 21.21; Ge22 1.94 8.55 21.26; Ge23 6.06 8.55 21.26; Ge32 4.00 5.60 19.18"}, {"state": "As in the third atomic layer", "formula": "Ge₁₀₇AsH₂₄", "forms_relaxed_by_dft": 1, "bonded_neighbours_Å": {"As32": "Ge20 2.50, Ge28 2.52, Ge29 2.52, Ge44 2.53"}, "loewdin_charges_e": {"As32": 0.04, "mean of all atoms": 0.03}, "moments_muB": {"cell": 1.0}, "gap_eV": {"r²SCAN+rVV10": 0.12, "HSE06-D3(BJ)": 0.24}, "band_edges_from_the_vacuum_eV": {"r²SCAN+rVV10": {"highest_filled": -3.37, "lowest_empty": -3.25}, "HSE06-D3(BJ)": {"highest_filled": -3.29, "lowest_empty": -3.05}}, "dipole_e_Å": 0.09, "positions_Å": "Ge20 4.00 7.10 21.29; Ge28 1.95 4.19 19.25; Ge29 6.05 4.19 19.25; As32 4.00 5.65 19.25; Ge44 4.00 7.11 17.19"}, {"state": "As in the fourth atomic layer", "formula": "Ge₁₀₇AsH₂₄", "forms_relaxed_by_dft": 1, "bonded_neighbours_Å": {"As44": "Ge47 2.51, Ge32 2.51, Ge46 2.51, Ge56 2.52"}, "loewdin_charges_e": {"As44": 0.05, "mean of all atoms": 0.03}, "moments_muB": {"cell": 1.0}, "gap_eV": {"r²SCAN+rVV10": 0.11, "HSE06-D3(BJ)": 0.23}, "band_edges_from_the_vacuum_eV": {"r²SCAN+rVV10": {"highest_filled": -3.42, "lowest_empty": -3.31}, "HSE06-D3(BJ)": {"highest_filled": -3.34, "lowest_empty": -3.11}}, "dipole_e_Å": 0.05, "positions_Å": "Ge32 4.00 5.62 19.30; As44 4.00 7.07 17.25; Ge46 1.95 8.53 17.25; Ge47 6.05 8.53 17.25; Ge56 4.00 5.62 15.19"}, {"state": "As in the sixth atomic layer", "formula": "Ge₁₀₇AsH₂₄", "forms_relaxed_by_dft": 1, "bonded_neighbours_Å": {"As68": "Ge70 2.51, Ge80 2.52, Ge71 2.52, Ge56 2.52"}, "loewdin_charges_e": {"As68": 0.05, "mean of all atoms": 0.03}, "moments_muB": {"cell": 1.0}, "gap_eV": {"r²SCAN+rVV10": 0.11, "HSE06-D3(BJ)": 0.23}, "band_edges_from_the_vacuum_eV": {"r²SCAN+rVV10": {"highest_filled": -3.47, "lowest_empty": -3.36}, "HSE06-D3(BJ)": {"highest_filled": -3.38, "lowest_empty": -3.15}}, "dipole_e_Å": -0.03, "positions_Å": "Ge56 4.00 5.62 15.30; As68 4.00 7.07 13.24; Ge70 1.95 8.53 13.24; Ge71 6.05 8.53 13.24; Ge80 4.00 5.62 11.19"}, {"state": "As in the top atomic layer, without that site's H", "formula": "Ge₁₀₇AsH₂₃", "forms_relaxed_by_dft": 1, "bonded_neighbours_Å": {"As8": "Ge20 2.45, Ge5 2.46, Ge4 2.46"}, "loewdin_charges_e": {"As8": -0.06, "mean of all atoms": 0.03}, "gap_eV": {"r²SCAN+rVV10": 1.45, "HSE06-D3(BJ)": 1.81}, "band_edges_from_the_vacuum_eV": {"r²SCAN+rVV10": {"highest_filled": -4.69, "lowest_empty": -3.24}, "HSE06-D3(BJ)": {"highest_filled": -4.84, "lowest_empty": -3.03}}, "dipole_e_Å": -0.03, "positions_Å": "Ge4 2.09 4.33 23.15; Ge5 5.91 4.33 23.15; As8 4.00 5.86 23.39; Ge20 4.00 7.03 21.23"}, {"state": "H₂ in the gas", "formula": "H₂", "bonded_neighbours_Å": {"H1": "H2 0.74"}, "loewdin_charges_e": {"H1": 0.04, "mean of all atoms": 0.04}, "homo_lumo_gap_eV": {"r²SCAN+rVV10": 10.91, "HSE06-D3(BJ)": 11.48}}]}, "run_times": ["r²SCAN+rVV10 relaxation in our DFT code, with the learned potential PET-MAD choosing the steps, 5 runs (132 atoms): 273 to 634 s each on 32 vCPUs (AMD EPYC, Intel Xeon).", "r²SCAN+rVV10 single point in our DFT code, with a search for lower electronic states, 5 runs (132 atoms): 171 to 875 s each on 32 vCPUs (AMD EPYC, AMD EPYC 9755).", "r²SCAN+rVV10 relaxation in our DFT code, with the learned potential PET-MAD choosing the steps (131 atoms): 140 s on 16 vCPUs (AMD EPYC).", "r²SCAN+rVV10 single point in our DFT code, with a search for lower electronic states (131 atoms): 551 s on 16 vCPUs (Intel Xeon).", "r²SCAN+rVV10 relaxation of a molecule in our DFT code, with the learned potential PET-MAD choosing the steps (2 atoms): 15 s on 8 vCPUs (AMD EPYC).", "r²SCAN+rVV10 single point of a molecule in our DFT code, with a search for lower electronic states (2 atoms): 18 s on 8 vCPUs (AMD EPYC).", "rev-vdW-DF2 single point in our DFT code, with a search for lower electronic states, 5 runs (132 atoms): 415 to 808 s each on 32 vCPUs (AMD EPYC 9755, Intel Xeon).", "RPBE single point in our DFT code, with a search for lower electronic states, 5 runs (132 atoms): 338 to 989 s each on 32 vCPUs (AMD EPYC, AMD EPYC 9755, Intel Xeon).", "HSE06-D3(BJ) single point in our DFT code, with a search for lower electronic states, 5 runs (132 atoms): 720 to 3,213 s each on 60 vCPUs (AMD EPYC, Intel Xeon).", "rev-vdW-DF2 single point in our DFT code, with a search for lower electronic states (131 atoms): 208 s on 16 vCPUs (AMD EPYC).", "RPBE single point in our DFT code, with a search for lower electronic states (131 atoms): 207 s on 16 vCPUs (AMD EPYC).", "HSE06-D3(BJ) single point in our DFT code, with a search for lower electronic states (131 atoms): 2,097 s on 32 vCPUs (AMD EPYC 9755).", "ωB97M-V single point in our DFT code, with a search for lower electronic states (131 atoms): 4,748 s on 32 vCPUs (Intel Xeon).", "rev-vdW-DF2 single point of a molecule in our DFT code, with a search for lower electronic states (2 atoms): 9 s on 8 vCPUs (AMD EPYC).", "RPBE single point of a molecule in our DFT code, with a search for lower electronic states (2 atoms): 6 s on 8 vCPUs (AMD EPYC).", "HSE06-D3(BJ) single point of a molecule in our DFT code, with a search for lower electronic states (2 atoms): 9 s on 8 vCPUs (AMD EPYC).", "ωB97M-V single point of a molecule in our DFT code, with a search for lower electronic states (2 atoms): 22 s on 8 vCPUs (AMD EPYC)."]}